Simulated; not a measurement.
{"formula": "Eu2TiSbO7", "space_group": "Ima2", "property": "plasma frequency and Fermi velocity", "method": {"name": "r²SCAN", "program": "The DFT code and BoltzTraP2 26.3.1", "known_error": "In our tests on 28 metals, its plasma frequencies missed the measured ones by 13% in the median and were mostly too high, most of all in the magnets Fe and FeSn, at 1.7 and 2.6 times the measured."}, "notes": ["BoltzTraP2 interpolated the bands from 865 irreducible k-points. The sums over the Fermi surface are at 300 K, without spin–orbit coupling. The plasma frequency is Drude's, unscreened. All electrons are taken to have one mean free path λ, which isn't calculated. Correlations that make electrons heavier are left out.", "r²SCAN puts europium's filled 4f states too high, so the real crystal may be a semiconductor, with no Fermi surface.", "These are the figures of the magnetic order that is given, and can change much with that order.", "The remaining notes are on the crystal's structure and ground state.", "r²SCAN can make the volume of a compound of divalent Eu 5% too small. It also binds trivalent Eu too weakly, by about 0.6 eV for each Eu atom beyond its usual error, in our test against measurement.", "r²SCAN can choose the wrong magnetic order in a metal."], "caution": "The crystal's structure or ground state is in some doubt; see the notes after the results.", "structure": {"cell": {"a": 7.37, "b": 10.399, "c": 7.38}, "sites": [["Eu", "4a", 0, 0, 0], ["Eu", "4b", 0.25, 0.2496, 0.2515], ["Ti", "4b", 0.25, 0.7448, 0.7341], ["Sb", "4a", 0, 0, 0.5016], ["O", "4b", 0.25, 0.0758, 0.5014], ["O", "4b", 0.25, 0.1252, 0.001], ["O", "4b", 0.25, 0.6816, 0.5045], ["O", "8c", 0.0526, 0.6244, 0.805], ["O", "8c", 0.0534, 0.625, 0.1973]], "relaxed_in": "r²SCAN", "starting_structure": "a guess, made by putting other elements into another crystal's structure, and relaxing or resizing it with learned potentials"}, "values": {"plasma_frequency_eV": 0.41, "rms_fermi_velocity_1e5_m_per_s": 0.33, "resistivity_times_mean_free_path_1e-16_ohm_m2": 112, "lowest_plasma_frequency_eV": 0.25, "highest_plasma_frequency_eV": 0.49, "resistivity_times_mean_free_path_along_best_axis_1e-16_ohm_m2": 85.9, "resistivity_times_mean_free_path_along_worst_axis_1e-16_ohm_m2": 238, "spin_polarisation_of_current_percent": 100}, "ground_state": {"method": "r²SCAN", "program": "dft", "energy_above_hull_meV_per_atom": 0, "magnetic_order": "ferromagnetic"}, "notes_on_the_results": {"notes": ["The plasma frequency is 0.49 eV along a, 0.46 along c and 0.25 along b, with a root mean square of 0.41.", "The resistivity times λ is 85.9 × 10⁻¹⁶ Ω m² along a, 92.1 along c and 238 along b, with a harmonic mean of 112.", "The mean plasma frequency is 0.41 eV for the majority spin and 0.00 eV for the minority spin, which add in squares. In these sums the two spins have 0.76 and 0.00 states per eV and atom. With one relaxation time, the current's spin polarisation is 100%, in favour of the majority spin.", "The remaining notes are on the crystal's structure and ground state.", "Its Eu has a moment of about 6 μB, which marks it as trivalent, or nearly so. The real trivalent ion has no moment in its ground state, since its orbital moment, which is left out here, cancels its spin. r²SCAN also puts its one empty majority-spin 4f level at or just above the Fermi level, which closes any real gap or makes it far too narrow.", "The ground state's Fermi level lies about 0.1 eV above a gap of about 0.3 eV, with 2 electrons between them for every 22 atoms. r²SCAN puts europium's filled 4f states too high, which often closes a gap, and then makes its magnetic order unreliable. In that functional the crystal's electrons nearly fill whole bands, so the real one may well be a semiconductor."]}, "run_times": {"this_property": ["r²SCAN single point with band energies, 9 runs (22 atoms, 384 k-points, spin-polarised): from 2.1 min (bands at 58 k-points) to 9.7 min (bands at 320 k-points) on 16 vCPUs (Intel Xeon), summing to 41 min.", "BoltzTraP2, band interpolation and Boltzmann transport, 4 runs (22 atoms, 10 bands): from 3 s (58 irreducible k-points) to 6 s (865 irreducible k-points) on 4 vCPUs, summing to 18 s.", "Together these used 11 vCPU-hours."]}}